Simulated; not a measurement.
{"formula": "CaNi2GeAs", "space_group": "I4mm", "property": "plasma frequency and Fermi velocity", "method": {"name": "r²SCAN", "program": "The DFT code and BoltzTraP2 26.3.1", "known_error": "In our tests on 28 metals, its plasma frequencies missed the measured ones by 13% in the median and were mostly too high, most of all in the magnets Fe and FeSn, at 1.7 and 2.6 times the measured."}, "notes": ["BoltzTraP2 interpolated the bands from 264 irreducible k-points. The sums over the Fermi surface are at 300 K, without spin–orbit coupling. The plasma frequency is Drude's, unscreened. All electrons are taken to have one mean free path λ, which isn't calculated. Correlations that make electrons heavier are left out."], "structure": {"cell": {"a": 4.05, "c": 9.936}, "sites": [["Ca", "2a", 0, 0, 0], ["Ni", "4b", 0, 0.5, 0.2493], ["Ge", "2a", 0, 0, 0.3672], ["As", "2a", 0, 0, 0.6301]], "relaxed_in": "r²SCAN", "starting_structure": "a calculated one from the Open Quantum Materials Database"}, "values": {"plasma_frequency_eV": 4.67, "rms_fermi_velocity_1e5_m_per_s": 4.74, "resistivity_times_mean_free_path_1e-16_ohm_m2": 11.5, "lowest_plasma_frequency_eV": 4.47, "highest_plasma_frequency_eV": 5.04, "resistivity_times_mean_free_path_along_best_axis_1e-16_ohm_m2": 11.3, "resistivity_times_mean_free_path_along_worst_axis_1e-16_ohm_m2": 11.9}, "ground_state": {"method": "r²SCAN", "program": "dft", "energy_above_hull_meV_per_atom": 14, "magnetic_order": "none"}, "notes_on_the_results": {"notes": ["The plasma frequency is 4.47 eV in the ab plane and 5.04 along c, with a root mean square of 4.67. On their own k-mesh, these sums have 0.61 states per eV and atom at the Fermi level.", "The resistivity times λ is 11.3 × 10⁻¹⁶ Ω m² in the ab plane and 11.9 along c, with a harmonic mean of 11.5."]}, "run_times": {"this_property": ["r²SCAN single point with band energies, 3 runs (5 atoms, 512 k-points): from 16 s (bands at 89 k-points) to 33 s (bands at 320 k-points) on 4 vCPUs (AMD EPYC), summing to 77 s.", "BoltzTraP2, band interpolation and Boltzmann transport, 2 runs (5 atoms, 4 bands): 8 s (89 irreducible k-points) and 9 s (264 irreducible k-points) on 4 vCPUs (AMD EPYC).", "Together these used 6.3 vCPU-minutes."]}}